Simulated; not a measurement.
{"material": "amorphous SiO₂/largely crystalline HfO₂ with an oxide layer of 75% Sn and 25% Sc", "family": "dipole layers between amorphous silica and largely crystalline hafnia", "design": {"dopant": "Sc", "codopant": "Sn", "share": 75}, "added_cations_1e14_per_cm2": {"Sc": 1.81, "Sn": 5.44}, "method": "Learned potentials made this structure. NEP89 quenched the two films, and PET-MAD relaxed them, and then, with every mass set to 25 u, melted the middle of the stack at 5000 K, held it at 3200 K for 4.5 ps, cooled it to 1400 K in 9 ps and then to 100 K, and relaxed it. r²SCAN at 500 eV (PAW, Γ point, dipole correction) then relaxed it for up to 12 steps, towards 0.12 eV/Å. Atoms tagged 0 stayed where the potentials put them, and those tagged 2 moved as one body. The undoped stacks' and crystalline oxides' values were calculated beforehand in the DFT code, with the same PAW files. A threshold shift is the vacuum step of a blank, which is the same stack with a layer of HfO₂, less this stack's.", "check_against_measurements": "This method missed its check: for six elements, differences between mean shifts were 0.32 V off, where 0.25 was allowed and predicting no change gives 0.44. That supports a large change's direction, and not its size. The other quantities are unchecked. Measured with Sc alone, in other stacks: −0.05 V for a whole film of its oxide, with fixed charge taken out (Adachi et al., ECS Transactions 11(4), 157, 2007). No measured shift was compared for Sn.", "limits": "There is no silicon channel, gate metal or fixed charge, and the layer was put at the interface by hand. The potentials have no explicit long-range electrostatics. PET-MAD's energies favour large dipoles more than r²SCAN's do, so it probably exaggerates differences between layers. The slab's free faces can set its gap. The melt's height is fixed by an assumed volume for each oxide, which the added thickness mostly repeats.", "note": "This is one small glass. Its step scatters from glass to glass by 0.6 to 1.2 V, depending on the layer, so only the mean of many is a prediction. A state's shares are as the DFT code divides it among the atoms, and another division would give other shares.", "zero_of_the_shifts": "The blank only adds HfO₂ to HfO₂, which should shift nothing, yet its vacuum step lies 0.26 ± 0.05 V from that of the stack with no layer, for an unknown cause. So the zero of these shifts is unsure by about that much, and those from the blank were mostly more negative than the measured ones. This layer's mean shift is negative from the blank and positive from the stack with no layer, so the calculation doesn't show which way it moves a threshold.", "threshold_shift_of_all_cells_V": {"mean": -0.063, "standard_error": 0.071, "cells": 120, "mean_from_the_stack_with_no_layer": 0.221}, "left_out_of_the_mean_because": "the gap was under 0.2 eV", "r2SCAN": {"vacuum_step_hafnia_less_silica_eV": -1.474, "slab_gap_eV": 0.034, "highest_filled_state_shares": {"Si": 0.0, "O": 0.96, "Hf": 0.02, "Sn": 0.01, "Sc": 0.0}, "lowest_empty_state_shares": {"Si": 0.01, "O": 0.89, "Hf": 0.02, "Sn": 0.08, "Sc": 0.01}, "threshold_shift_V": -0.305, "largest_force_left_eV_per_angstrom": 0.116, "dopants": {"Sc": {"effective_coordination_number": 5.04, "oxygen_bond_angstrom": 2.1, "share_of_its_oxygens_on_Si": 0.3, "share_of_its_oxygens_on_Hf": 0.8}, "Sn": {"effective_coordination_number": 4.74, "oxygen_bond_angstrom": 2.054, "share_of_its_oxygens_on_Si": 0.35, "share_of_its_oxygens_on_Hf": 0.52}}, "Si_O_Si_bridges": 41, "oxygens_on_one_Si": 14, "O_O_bonds": 0}, "structure_from_the_learned_potentials": {"cell_angstrom": [10.5, 10.5, 29.0], "elements": "Si O O Si O O O O O O O O O O Si O O O O Si O Si O Si O O O Si O O Si O Si Si O O O O O Si O O Si Si Si Si Si O O O O O O Si Si O O O Si Si Si Si O O O O O O Si Si O O O O O Hf O O Hf Hf O O O Hf Hf O Hf O Hf O O Hf O O O O O O O O O O Hf Hf O Hf O Hf Hf Hf O O Hf O O O O O O O O Hf O O O O O O Hf O O Hf O Hf Hf O Hf O Hf Hf Hf O O O Sn O Sn Sn O O O O O O Sc Sn O O O O O Sn O Sc O O Sn", "tags": "01100000110010110111111101010010011001101110101111100110110000110000011012222112121222122211122222122121112111112111221112112121122211112221212211111111111111111111111", "positions_angstrom": [[5.218, 5.362, 7.921], [9.582, 4.28, 12.081], [10.262, 1.948, 9.143], [4.324, 3.213, 6.032], [1.137, 1.319, 5.848], [6.629, 0.207, 6.05], [0.399, 10.289, 8.002], [4.559, 6.758, 7.362], [0.528, 4.422, 9.408], [2.254, 0.279, 12.316], [2.836, 3.386, 5.39], [2.194, 7.564, 6.578], [0.898, 8.425, 9.956], [7.838, 1.337, 8.167], [1.072, 2.904, 9.207], [9.184, 6.044, 10.187], [4.456, 1.588, 6.16], [9.05, 9.435, 9.596], [7.197, 5.013, 11.434], [9.396, 0.369, 13.689], [5.404, 5.474, 9.492], [4.217, 10.014, 9.33], [3.937, 2.216, 12.17], [4.762, 3.402, 12.908], [0.028, 6.51, 5.429], [3.347, 0.694, 9.945], [10.154, 7.907, 7.583], [8.676, 5.584, 11.716], [5.563, 3.87, 5.156], [4.366, 4.037, 7.454], [9.853, 3.566, 13.514], [4.326, 9.26, 6.209], [7.028, 4.199, 5.858], [9.51, 4.893, 9.071], [8.743, 6.672, 12.9], [3.38, 8.829, 8.574], [7.637, 2.713, 6.066], [4.91, 9.302, 10.562], [1.688, 5.6, 14.792], [1.472, 2.885, 6.126], [5.658, 7.101, 11.535], [7.302, 9.243, 11.417], [5.829, 8.694, 11.731], [0.607, 7.782, 6.259], [2.438, 7.014, 14.774], [0.201, 0.11, 6.38], [8.523, 10.153, 10.949], [4.705, 4.633, 11.839], [8.176, 1.229, 10.639], [3.934, 9.812, 15.477], [8.915, 9.33, 18.088], [1.792, 2.91, 7.718], [9.182, 0.542, 6.069], [5.75, 5.572, 11.08], [8.662, 2.067, 9.343], [9.522, 5.233, 7.479], [8.424, 3.676, 9.299], [1.87, 2.519, 10.553], [10.381, 8.952, 8.815], [7.81, 1.194, 6.566], [5.103, 0.162, 6.602], [3.623, 8.076, 7.148], [9.149, 2.05, 13.609], [9.549, 10.235, 12.198], [5.194, 0.178, 8.21], [0.514, 9.245, 5.545], [6.644, 5.122, 7.153], [0.252, 3.848, 5.653], [9.777, 5.136, 5.892], [2.821, 1.413, 11.31], [0.919, 3.276, 13.56], [8.309, 4.967, 5.17], [0.109, 4.582, 20.186], [5.381, 8.458, 22.02], [5.382, 5.739, 21.835], [1.884, 6.993, 23.417], [1.883, 5.74, 21.835], [3.884, 6.751, 15.588], [8.798, 5.69, 19.596], [5.379, 1.738, 23.408], [7.312, 1.47, 19.359], [3.629, 0.445, 23.773], [10.313, 1.467, 19.098], [7.13, 9.576, 22.306], [0.131, 4.33, 22.323], [1.878, 3.213, 22.026], [5.439, 0.208, 19.481], [7.128, 2.885, 23.843], [8.878, 1.738, 23.411], [8.881, 3.216, 22.03], [8.649, 6.636, 17.693], [2.173, 10.078, 14.205], [7.09, 9.684, 20.232], [7.13, 8.14, 23.839], [1.874, 0.489, 21.822], [8.885, 5.744, 21.841], [8.878, 0.491, 21.822], [1.883, 8.46, 22.019], [2.617, 1.461, 15.009], [0.129, 2.884, 23.844], [5.379, 0.487, 21.821], [3.629, 7.116, 19.632], [3.631, 4.328, 22.315], [3.621, 3.52, 18.582], [7.097, 8.104, 15.852], [5.27, 6.03, 19.775], [3.632, 8.141, 23.838], [1.79, 0.238, 19.443], [7.212, 3.024, 18.086], [1.775, 6.199, 19.613], [9.912, 7.431, 15.57], [6.966, 7.069, 19.506], [5.382, 6.992, 23.418], [2.206, 2.204, 19.108], [6.377, 3.584, 16.256], [1.942, 4.654, 18.368], [7.128, 0.443, 23.778], [3.634, 5.696, 23.79], [8.223, 1.994, 16.796], [10.417, 7.058, 19.492], [8.947, 4.306, 14.666], [3.632, 9.576, 22.302], [7.045, 4.532, 20.108], [3.82, 4.522, 20.268], [7.132, 5.696, 23.796], [0.156, 9.749, 20.281], [8.882, 8.462, 22.028], [3.953, 4.041, 14.208], [8.899, 0.165, 19.665], [5.381, 3.212, 22.024], [0.139, 5.697, 23.798], [1.878, 1.738, 23.41], [0.24, 10.471, 14.461], [0.359, 3.269, 18.417], [7.407, 2.267, 14.984], [1.781, 7.118, 17.767], [0.133, 9.578, 22.304], [0.126, 0.443, 23.779], [8.884, 6.995, 23.424], [4.09, 1.197, 16.374], [7.131, 4.33, 22.32], [5.063, 5.108, 17.949], [3.629, 2.886, 23.839], [0.136, 8.141, 23.837], [8.363, 6.397, 14.92], [1.873, 8.37, 15.545], [5.045, 5.046, 15.786], [10.436, 7.935, 17.491], [6.502, 5.809, 14.682], [2.413, 7.848, 13.277], [6.18, 2.904, 13.453], [8.941, 4.088, 18.328], [3.585, 3.364, 16.529], [5.091, 2.049, 18.37], [6.105, 9.588, 14.92], [7.286, 8.181, 17.843], [5.397, 9.138, 13.186], [3.623, 10.023, 20.238], [1.231, 9.537, 17.883], [5.658, 9.345, 17.993], [0.709, 3.146, 16.524], [1.976, 7.244, 11.228], [3.406, 0.139, 17.909], [3.059, 8.672, 17.215], [5.889, 1.01, 15.593], [7.943, 0.131, 14.387], [2.041, 3.587, 15.132]]}, "structure_after_r2SCAN": {"cell_angstrom": [10.5, 10.5, 29.0], "elements": "Si O O Si O O O O O O O O O O Si O O O O Si O Si O Si O O O Si O O Si O Si Si O O O O O Si O O Si Si Si Si Si O O O O O O Si Si O O O Si Si Si Si O O O O O O Si Si O O O O O Hf O O Hf Hf O O O Hf Hf O Hf O Hf O O Hf O O O O O O O O O O Hf Hf O Hf O Hf Hf Hf O O Hf O O O O O O O O Hf O O O O O O Hf O O Hf O Hf Hf O Hf O Hf Hf Hf O O O Sn O Sn Sn O O O O O O Sc Sn O O O O O Sn O Sc O O Sn", "tags": "01100000110010110111111101010010011001101110101111100110110000110000011012222112121222122211122222122121112111112111221112112121122211112221212211111111111111111111111", "positions_angstrom": [[5.218, 5.362, 7.921], [9.38, 4.294, 11.956], [10.241, 1.976, 9.155], [4.324, 3.213, 6.032], [1.137, 1.319, 5.848], [6.629, 0.207, 6.05], [0.399, 10.289, 8.002], [4.559, 6.758, 7.362], [0.486, 4.471, 9.401], [2.114, 0.317, 12.142], [2.836, 3.386, 5.39], [2.194, 7.564, 6.578], [0.888, 8.434, 9.981], [7.838, 1.337, 8.167], [1.037, 2.956, 9.178], [9.099, 6.096, 10.113], [4.456, 1.588, 6.16], [9.043, 9.407, 9.59], [7.057, 5.189, 11.442], [9.274, 0.396, 13.632], [5.371, 5.518, 9.471], [4.138, 10.086, 9.277], [3.925, 2.149, 12.045], [4.68, 3.396, 12.746], [0.028, 6.51, 5.429], [3.179, 0.759, 9.763], [10.154, 7.907, 7.583], [8.572, 5.664, 11.625], [5.563, 3.87, 5.156], [4.366, 4.037, 7.454], [9.697, 3.602, 13.373], [4.326, 9.26, 6.209], [7.028, 4.199, 5.858], [9.455, 4.9, 9.053], [8.704, 6.746, 12.807], [3.38, 8.829, 8.574], [7.637, 2.713, 6.066], [4.758, 9.509, 10.61], [1.554, 5.62, 14.623], [1.472, 2.885, 6.126], [5.352, 7.183, 11.459], [7.193, 9.188, 11.29], [5.695, 8.754, 11.657], [0.607, 7.782, 6.259], [2.336, 7.009, 14.534], [0.201, 0.11, 6.38], [8.437, 10.122, 10.903], [4.568, 4.641, 11.71], [8.132, 1.21, 10.625], [3.765, 9.874, 15.293], [8.705, 9.383, 17.792], [1.792, 2.91, 7.718], [9.182, 0.542, 6.069], [5.603, 5.655, 11.046], [8.636, 2.076, 9.344], [9.522, 5.233, 7.479], [8.379, 3.684, 9.312], [1.847, 2.643, 10.536], [10.381, 8.952, 8.815], [7.81, 1.194, 6.566], [5.103, 0.162, 6.602], [3.623, 8.076, 7.148], [9.034, 2.073, 13.52], [9.42, 10.176, 12.19], [5.194, 0.178, 8.21], [0.514, 9.245, 5.545], [6.644, 5.122, 7.153], [0.252, 3.848, 5.653], [9.777, 5.136, 5.892], [2.748, 1.45, 11.17], [0.77, 3.341, 13.328], [8.309, 4.967, 5.17], [-0.081, 4.621, 19.86], [5.147, 8.495, 21.684], [5.148, 5.776, 21.5], [1.65, 7.031, 23.081], [1.649, 5.777, 21.5], [3.763, 6.781, 15.38], [8.601, 5.719, 19.298], [5.145, 1.775, 23.073], [7.057, 1.563, 19.219], [3.395, 0.482, 23.438], [10.142, 1.475, 18.728], [6.896, 9.613, 21.97], [-0.103, 4.368, 21.987], [1.644, 3.25, 21.691], [5.242, 0.273, 19.243], [6.894, 2.922, 23.507], [8.644, 1.775, 23.075], [8.647, 3.254, 21.694], [8.418, 6.674, 17.394], [2.026, 10.192, 14.023], [6.875, 9.694, 19.856], [6.896, 8.177, 23.503], [1.64, 0.527, 21.486], [8.651, 5.782, 21.506], [8.644, 0.528, 21.486], [1.649, 8.497, 21.683], [2.501, 1.544, 14.736], [-0.105, 2.922, 23.509], [5.145, 0.524, 21.485], [3.421, 7.232, 19.175], [3.397, 4.365, 21.98], [3.386, 3.563, 18.325], [6.959, 8.098, 15.634], [5.033, 6.127, 19.464], [3.398, 8.179, 23.502], [1.577, 0.324, 19.206], [6.961, 3.117, 17.935], [1.592, 6.21, 19.337], [9.782, 7.538, 15.342], [6.769, 7.103, 19.242], [5.148, 7.029, 23.082], [1.979, 2.308, 18.917], [6.216, 3.642, 16.066], [1.718, 4.733, 18.014], [6.894, 0.481, 23.442], [3.4, 5.734, 23.454], [8.008, 2.01, 16.702], [10.236, 7.08, 19.182], [8.819, 4.354, 14.546], [3.398, 9.614, 21.966], [6.817, 4.556, 19.753], [3.503, 4.693, 19.939], [6.898, 5.734, 23.46], [-0.088, 9.806, 19.944], [8.648, 8.5, 21.692], [3.84, 4.049, 14.024], [8.681, 0.263, 19.344], [5.147, 3.249, 21.688], [-0.095, 5.735, 23.463], [1.644, 1.775, 23.074], [0.126, 10.559, 14.42], [0.123, 3.307, 18.097], [7.287, 2.299, 14.855], [1.558, 7.096, 17.4], [-0.101, 9.616, 21.968], [-0.108, 0.48, 23.443], [8.65, 7.032, 23.088], [3.921, 1.275, 16.146], [6.897, 4.368, 21.985], [4.876, 5.142, 17.688], [3.395, 2.923, 23.503], [-0.098, 8.178, 23.502], [8.24, 6.433, 14.77], [1.78, 8.396, 15.243], [4.892, 5.075, 15.566], [10.192, 7.969, 17.253], [6.368, 5.847, 14.489], [2.333, 7.737, 13.009], [6.118, 2.969, 13.294], [8.738, 4.143, 18.04], [3.391, 3.393, 16.309], [4.85, 2.081, 18.132], [5.973, 9.668, 14.822], [7.058, 8.255, 17.628], [5.303, 9.19, 13.121], [3.412, 10.054, 19.908], [1.125, 9.406, 17.679], [5.392, 9.418, 17.656], [0.532, 3.136, 16.229], [2.043, 7.156, 11.003], [3.054, 0.247, 17.611], [2.975, 8.704, 16.986], [5.713, 1.102, 15.385], [7.827, 0.167, 14.337], [1.897, 3.622, 14.881]]}, "run_times": ["melt and quench of 2 cells with the learned potential PET-MAD, 64 runs (167 atoms): 2,119 to 5,516 s each on 4 vCPUs (AMD EPYC, Intel Xeon).", "r²SCAN relaxation, 127 runs (167 atoms): 116 to 1,240 s each on 16 vCPUs (AMD EPYC, Intel Xeon).", "HSE06 single point, 4 runs (167 atoms): 439 to 842 s each on 16 vCPUs (AMD EPYC, Intel Xeon)."]}